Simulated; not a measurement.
{"formula": "NiPtF6", "space_group": "P-31c", "property": "lattice thermal conductivity", "of": {"temperature_K": 300}, "method": {"name": "the phonons' Boltzmann equation with three-phonon, four-phonon and isotope scattering but none by spins, and wave-like tunnelling between branches, on forces from r²SCAN+U", "program": "The DFT code, phono3py 4.13 and FourPhonon 1.3, with our own scripts for the force constants", "known_error": "In our test of r²SCAN near 300 K on 44 crystals that are bonded in three dimensions, it lay typically 13% above single crystals' measured values and 50% above polycrystals', and one in ten was off by a factor of 2. None of those was a metal or a magnet, or held hydrogen."}, "notes": ["Ni and Pt are ordered here on sites with like surroundings, over which a real sample may mix them at random. The conductivity is the ordered model's. Scattering by disorder is left out, so the disordered alloy's may be several times lower, above all where it mixes unlike masses.", "The conductivity is a mean over directions, for the perfect lattice as it is at 0 K, whether or not that survives to this temperature.", "The force constants were fitted to the forces in 84 randomly displaced supercells, with Born charges found by perturbation theory with PBEsol+U, on the crystal as relaxed in that, with a U of 6.2 eV on Ni.", "The forces are those of the ferromagnetic state that was calculated, at 0 K. Heat that the spins carry is left out, and so is their scattering of phonons. That scattering would lower the lattice's part, above all where the spins are disordered. In our test at 300 K, MnF₂, MnO and MnTe, and NiO and Fe₂O₃ with a U, came out at 0.7 to 1.4 times their measured conductivities, but Cr₂O₃ at 3.4 times.", "The strongest bonds set the cubic forces' share, which says little of a loosely held atom.", "The carriers' medians are weighted by the heat that each mode carries, and that of the free path needn't be the product of the other two. These medians follow whichever modes still carry the heat, so more scattering can raise them.", "Branches are counted from the lowest at each wavevector.", "The phonons' mesh has 405 wavevectors, and a listed mode's share of the heat is that of all its equivalent wavevectors together. The modes nearest Γ also stand for the longer waves that the mesh misses, so their shares, and those of the lowest frequencies, depend on the mesh.", "Tunnelling between branches is in the conductivity, and is left out of the shares of the heat and of the medians.", "The heat capacity and the diffusivity too are the vibrations' alone.", "Wavevectors q are in the reciprocal axes of the conventional cell.", "The values leave out spin–orbit coupling.", "The remaining notes are on the crystal's structure and ground state.", "In our tests on five chlorides and bromides, the gap in r²SCAN with a U was up to 1.5 eV too narrow. We have tested no fluoride, whose gap may be several eV too narrow.", "With spin–orbit coupling a gap in r²SCAN+U is usually too narrow, so it needn't be nearer the real one than the gap without.", "r²SCAN+U can choose the wrong magnetic order, or give one to a crystal that really has none."], "caution": "The crystal's structure or ground state is in some doubt; see the notes after the results.", "values": {"conductivity_W_per_m_K": 8.2, "conductivity_by_axis_W_per_m_K": {"a": 7.4, "b": 7.4, "c": 9.8}, "isotopically_pure_conductivity_W_per_m_K": 8.2, "conductivity_in_100_nm_grains_W_per_m_K": 5.6, "conductivity_by_axis_within_one_100_nm_grain_W_per_m_K": {"a": 4.8, "b": 4.8, "c": 7.1}, "frequency_below_which_heat_is_carried_in_100_nm_grains_cm-1": {"50%": 70, "90%": 185}, "percent_of_heat_by_the_lowest_three_branches_in_100_nm_grains": 61, "lattice_thermal_diffusivity_mm2_per_s": 2.9, "isochoric_heat_capacity_MJ_per_m3_K": 2.85, "heat_carriers": {"median_free_path_nm": 35, "median_speed_km_per_s": 2.3, "median_lifetime_ps": 15, "percent_of_heat_capacity_that_carries_half_the_heat": 1.7}, "frequency_below_which_heat_is_carried_cm-1": {"50%": 57, "90%": 160}, "percent_of_heat_by_frequency_cm-1": {"0 to 25": 12, "25 to 50": 31, "50 to 75": 24, "75 to 100": 16, "100 to 125": 4, "125 to 150": 2, "150 to 175": 3, "175 to 200": 3, "200 to 225": 1, "over 225": 4}, "percent_of_heat_by_branch": {"1": 29, "2": 19, "3": 24, "4": 7, "5": 6, "6": 3, "7 to 48": 13}, "modes_that_carry_the_most_heat": [{"branch": 3, "at": "q = (1/9, 0, 0)", "equivalent_wavevectors": 6, "frequency_cm-1": 33, "speed_km_per_s": 3.6, "lifetime_ps": 53, "percent_of_heat": 5.5}, {"branch": 1, "at": "q = (1/9, 0, 1/5)", "equivalent_wavevectors": 12, "frequency_cm-1": 23, "speed_km_per_s": 2.0, "lifetime_ps": 82, "percent_of_heat": 4.4}, {"branch": 1, "at": "q = (1/9, 0, 0)", "equivalent_wavevectors": 6, "frequency_cm-1": 18, "speed_km_per_s": 2.1, "lifetime_ps": 120, "percent_of_heat": 4.3}, {"branch": 3, "at": "q = (1/9, 0, 1/5)", "equivalent_wavevectors": 12, "frequency_cm-1": 50, "speed_km_per_s": 4.2, "lifetime_ps": 16, "percent_of_heat": 3.5}, {"branch": 2, "at": "q = (1/9, 0, 1/5)", "equivalent_wavevectors": 12, "frequency_cm-1": 28, "speed_km_per_s": 2.6, "lifetime_ps": 35, "percent_of_heat": 3.1}, {"branch": 3, "at": "q = (0, 0, 1/5)", "equivalent_wavevectors": 2, "frequency_cm-1": 31, "speed_km_per_s": 4.2, "lifetime_ps": 58, "percent_of_heat": 2.3}, {"branch": 1, "at": "q = (1/9, 0, 2/5)", "equivalent_wavevectors": 12, "frequency_cm-1": 38, "speed_km_per_s": 2.6, "lifetime_ps": 28, "percent_of_heat": 2.0}, {"branch": 2, "at": "q = (1/9, 0, 0)", "equivalent_wavevectors": 6, "frequency_cm-1": 25, "speed_km_per_s": 2.7, "lifetime_ps": 32, "percent_of_heat": 1.9}], "heat_capacity_weighted_anharmonic_linewidth_percent_of_frequency": 1.9, "cubic_forces_at_classical_thermal_displacements_percent_of_harmonic": 16, "four_phonon_percent_of_heat_carrying_phonons_scattering": 7, "tunnelling_percent_of_conductivity": 5}, "structure": {"cell": {"a": 4.856, "c": 9.187}, "sites": [["Ni", "2c", "1/3", "2/3", 0.25], ["Pt", "2b", 0, 0, 0], ["F", "12i", 0.0021, 0.3278, 0.1231]], "relaxed_in": "r²SCAN+U (U = 2.4 eV on Ni)", "starting_structure": "a calculated one from the Alexandria database"}, "ground_state": {"method": "r²SCAN+U", "program": "dft", "energy_above_hull_meV_per_atom": 9, "magnetic_order": "ferromagnetic"}, "notes_on_the_results": {"notes": ["The conductivity would be 7% higher without four-phonon scattering, and unchanged in the relaxation-time approximation.", "Our own correction for the longest sound waves, which phono3py's mesh samples poorly, gives 11% of the conductivity.", "The grains' walls are taken to scatter every phonon. The conductivity in grains includes 0.38 W/(m K) of tunnelling, which was calculated again with the walls' scattering added to the modes' widths. The values by axis within one grain include tunnelling.", "Tunnelling isn't calculated again for the mean values without four-phonon scattering and with one isotope of each element, but is held at 0.38 W/(m K).", "By the fitted force constants, the lowest optical mode at Γ is 89 cm⁻¹, moving the atoms mostly perpendicular to c, with 68% of its kinetic energy on Pt and 32% on F; and the lowest mode of the waves that double the cell, at A, is 51 cm⁻¹, moving the atoms mostly perpendicular to c, with 53% of its kinetic energy on Pt, 33% on F and 14% on Ni. A mode can be low because its atoms are heavy, so these shares needn't show which atom is held most loosely.", "A separate calculation of its harmonic spectrum, by frozen waves, found no imaginary mode at its own wavevectors.", "The remaining notes are on the crystal's structure and ground state.", "The crystal lies 9 meV per atom above another structure of this formula, a measured one (COD 1536617) in space group R-3."]}, "run_times": {"this_property": ["Drawing of randomly displaced supercells: 3 s on 4 vCPUs (AMD EPYC).", "r²SCAN+U single point, 88 runs (spin-polarised): from 11 s (48 atoms, 6 k-points) to 45 s (80 atoms, 6 k-points) on 16 vCPUs (AMD EPYC), summing to 35 min.", "PBEsol+U single point, 2 runs (16 atoms, spin-polarised): 6 s (75 k-points) and 17 s (256 k-points) on 4 vCPUs (AMD EPYC).", "PBEsol+U relaxation (16 atoms, 75 k-points, spin-polarised, 6 steps): 17 s on 4 vCPUs (AMD EPYC).", "PBEsol+U single point with band energies, 2 runs (16 atoms, 256 k-points, spin-polarised): 9 s (bands at 26 k-points) and 18 s (bands at 55 k-points) on 16 vCPUs (AMD EPYC).", "PBEsol+U DFPT permittivity and Born charges with their ground state (16 atoms, 75 k-points, further k-points of its own for the field's response, spin-polarised): 34 s on 16 vCPUs (AMD EPYC).", "phono3py and FourPhonon, phonon Boltzmann transport with three-phonon scattering and randomly sampled four-phonon processes, after a fit of force constants to given forces (16 atoms, 405 three-phonon q-points): 2.4 min on 16 vCPUs (AMD EPYC).", "Together these used 10 vCPU-hours."]}}